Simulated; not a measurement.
{"formula": "SrCaSn2O6", "space_group": "Pmc2_1", "property": "lattice thermal conductivity", "of": {"temperature_K": 300}, "method": {"name": "the phonons' Boltzmann equation with three-phonon, four-phonon and isotope scattering, and wave-like tunnelling between branches, on forces from r²SCAN", "program": "The DFT code, phono3py 4.13 and FourPhonon 1.3, with our own scripts for the force constants", "known_error": "In our test of r²SCAN near 300 K on 44 crystals that are bonded in three dimensions, it lay typically 13% above single crystals' measured values and 50% above polycrystals', and one in ten was off by a factor of 2."}, "notes": ["Sr and Ca are ordered here on sites with like surroundings, over which a real sample may mix them at random. The conductivity is the ordered model's. Scattering by disorder is left out, so the disordered alloy's may be several times lower, above all where it mixes unlike masses.", "The conductivity is a mean over directions, for the perfect lattice as it is at 0 K, whether or not that survives to this temperature.", "The force constants were fitted to the forces in 70 randomly displaced supercells, with Born charges found by perturbation theory with r²SCAN.", "The strongest bonds set the cubic forces' share, which says little of a loosely held atom.", "The carriers' medians are weighted by the heat that each mode carries, and that of the free path needn't be the product of the other two. These medians follow whichever modes still carry the heat, so more scattering can raise them.", "Branches are counted from the lowest at each wavevector.", "The phonons' mesh has 315 wavevectors, and a listed mode's share of the heat is that of all its equivalent wavevectors together. The modes nearest Γ also stand for the longer waves that the mesh misses, so their shares, and those of the lowest frequencies, depend on the mesh.", "Tunnelling between branches is in the conductivity, and is left out of the shares of the heat and of the medians.", "An element's sites are numbered in the order in which the structure lists them.", "Wavevectors q are in the reciprocal axes of the conventional cell.", "The values leave out spin–orbit coupling.", "The remaining notes are on the crystal's structure and ground state.", "The gap in r²SCAN is typically 20 to 30% too narrow, by our tests."], "values": {"conductivity_W_per_m_K": 4.9, "conductivity_by_axis_W_per_m_K": {"a": 4.9, "b": 4.9, "c": 5.0}, "isotopically_pure_conductivity_W_per_m_K": 5.0, "conductivity_in_100_nm_grains_W_per_m_K": 3.5, "conductivity_by_axis_within_one_100_nm_grain_W_per_m_K": {"a": 3.5, "b": 3.4, "c": 3.6}, "frequency_below_which_heat_is_carried_in_100_nm_grains_cm-1": {"50%": 81, "90%": 313}, "percent_of_heat_by_the_lowest_three_branches_in_100_nm_grains": 63, "lattice_thermal_diffusivity_mm2_per_s": 1.9, "isochoric_heat_capacity_MJ_per_m3_K": 2.58, "heat_carriers": {"median_free_path_nm": 37, "median_speed_km_per_s": 3.4, "median_lifetime_ps": 9.6, "percent_of_heat_capacity_that_carries_half_the_heat": 0.55}, "frequency_below_which_heat_is_carried_cm-1": {"50%": 70, "90%": 238}, "percent_of_heat_by_frequency_cm-1": {"0 to 50": 30, "50 to 100": 44, "100 to 150": 7, "150 to 200": 7, "200 to 250": 3, "250 to 300": 2, "300 to 350": 1, "350 to 400": 1, "over 400": 5}, "percent_of_heat_by_branch": {"1": 22, "2": 23, "3": 30, "4": 2, "5": 2, "6": 0, "7 to 60": 22}, "modes_that_carry_the_most_heat": [{"branch": 3, "at": "q = (0, 1/9, 0)", "equivalent_wavevectors": 2, "frequency_cm-1": 43, "speed_km_per_s": 6.4, "lifetime_ps": 35, "percent_of_heat": 4.9}, {"branch": 3, "at": "q = (1/5, 0, 1/7)", "equivalent_wavevectors": 4, "frequency_cm-1": 80, "speed_km_per_s": 6.3, "lifetime_ps": 12, "percent_of_heat": 3.8}, {"branch": 3, "at": "q = (1/5, 0, 0)", "equivalent_wavevectors": 2, "frequency_cm-1": 57, "speed_km_per_s": 6.6, "lifetime_ps": 18, "percent_of_heat": 3.6}, {"branch": 3, "at": "q = (0, 0, 1/7)", "equivalent_wavevectors": 2, "frequency_cm-1": 55, "speed_km_per_s": 6.3, "lifetime_ps": 19, "percent_of_heat": 3.5}, {"branch": 3, "at": "q = (1/5, 1/9, 0)", "equivalent_wavevectors": 4, "frequency_cm-1": 70, "speed_km_per_s": 6.2, "lifetime_ps": 12, "percent_of_heat": 3.4}, {"branch": 3, "at": "q = (1/5, 1/9, 1/7)", "equivalent_wavevectors": 8, "frequency_cm-1": 89, "speed_km_per_s": 5.7, "lifetime_ps": 8.0, "percent_of_heat": 3.4}, {"branch": 3, "at": "q = (0, 1/9, 1/7)", "equivalent_wavevectors": 4, "frequency_cm-1": 71, "speed_km_per_s": 6.2, "lifetime_ps": 12, "percent_of_heat": 3.3}, {"branch": 1, "at": "q = (1/5, 1/9, 0)", "equivalent_wavevectors": 4, "frequency_cm-1": 39, "speed_km_per_s": 3.4, "lifetime_ps": 28, "percent_of_heat": 2.4}], "heat_capacity_weighted_anharmonic_linewidth_percent_of_frequency": 2.3, "cubic_forces_at_classical_thermal_displacements_percent_of_harmonic": 15, "four_phonon_percent_of_heat_carrying_phonons_scattering": 9, "tunnelling_percent_of_conductivity": 11}, "structure": {"cell": {"a": 8.005, "b": 5.616, "c": 5.712}, "sites": [["Sr", "2a", 0, 0.239, 0], ["Ca", "2b", 0.5, 0.2577, 0.0863], ["Sn", "4c", 0.2545, 0.2491, 0.5389], ["O", "2a", 0, 0.324, 0.5545], ["O", "2b", 0.5, 0.1536, 0.5022], ["O", "4c", 0.2125, 0.0443, 0.2457], ["O", "4c", 0.3022, 0.4547, 0.8321]], "relaxed_in": "r²SCAN", "starting_structure": "a calculated one from the Open Quantum Materials Database"}, "ground_state": {"method": "r²SCAN", "program": "dft", "energy_above_hull_meV_per_atom": 11, "magnetic_order": "none"}, "notes_on_the_results": {"notes": ["The conductivity would be 10% higher without four-phonon scattering, and unchanged in the relaxation-time approximation.", "Our own correction for the longest sound waves, which phono3py's mesh samples poorly, gives 16% of the conductivity.", "The grains' walls are taken to scatter every phonon. The conductivity in grains includes 0.52 W/(m K) of tunnelling, which was calculated again with the walls' scattering added to the modes' widths. The values by axis within one grain include tunnelling.", "Tunnelling isn't calculated again for the mean values without four-phonon scattering and with one isotope of each element, but is held at 0.52 W/(m K).", "By the fitted force constants, the lowest optical mode at Γ is 104 cm⁻¹, with 45% of its kinetic energy on Sn, 26% on Sr and 21% on O (12% on O3); and the lowest mode of the waves that double the cell, at q = (1/2, 0, 0), is 68 cm⁻¹, moving the atoms mostly along b, with 47% of its kinetic energy on Sn, 32% on Sr and 19% on O. A mode can be low because its atoms are heavy, so these shares needn't show which atom is held most loosely.", "A separate calculation of its harmonic spectrum, by frozen waves, found no imaginary mode at its own wavevectors."]}, "run_times": {"this_property": ["Drawing of randomly displaced supercells: 2 s on 4 vCPUs (AMD EPYC).", "r²SCAN single point, 74 runs: from 5 s (60 atoms, 6 k-points) to 41 s (100 atoms, 2×2×2 k-mesh) on 16 vCPUs, summing to 20 min.", "r²SCAN DFPT permittivity and Born charges with their ground state (20 atoms, 36 k-points, further k-points of its own for the field's response): 25 s on 16 vCPUs (Intel Xeon).", "phono3py and FourPhonon, phonon Boltzmann transport with three-phonon scattering and randomly sampled four-phonon processes, after a fit of force constants to given forces (20 atoms, 315 three-phonon q-points): 6.5 min on 16 vCPUs (Intel Xeon).", "Together these used 7.2 vCPU-hours."]}}